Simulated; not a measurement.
{"formula": "Fr3BiF6", "space_group": "P2_1/c", "property": "relaxed structure and formation energy", "method": {"name": "r²SCAN", "program": "dft", "known_error": "On oxides and halides in our tests, it missed measured formation enthalpies by 0.07 eV per atom and volumes by 1% on average."}, "notes": ["The values with spin–orbit coupling rest on a further run, with no atom moved. All the others leave it out. In our tests on four compounds of Pb, formation energies lay 0.12 eV per atom below measured enthalpies on average without the coupling, and 0.03 below with it.", "The hull is built from a list of measured and predicted phases of these elements, in the same method. Most of those were relaxed by a learned potential and then loosely by DFT, which in a few left the potential's cell as it was.", "A label such as Fr1 counts that element's sites, in the structure's order.", "The formation energy is relative to bcc Fr (a calculated form, as the solid has never been made), rhombohedral Bi and F₂ molecules.", "Rough estimates, from structures that learned potentials relaxed, put some other structures of this formula higher, and DFT didn't calculate them.", "Nearly all the compounds of Fr from which the hull is built are copies of like elements' compounds, so a missing competing phase is likelier than usual.", "Francium has no stable isotope, so this crystal is radioactive.", "Without spin–orbit coupling, the gap in r²SCAN of a compound of Pb, Bi or Po can be far wider than the real one, as it is in PbTe and Bi₂Te₃.", "With spin–orbit coupling a gap in r²SCAN is usually too narrow, so it needn't be nearer the real one than the gap without."], "values": {"formation_energy_eV_per_atom": -2.777, "energy_above_hull_meV_per_atom": 0, "band_gap_eV": 5.11, "gap_is_direct": false, "least_direct_gap_eV": 5.26, "density_g_per_cm3": 6.31, "volume_Å3_per_atom": 26.12, "magnetic_order": "none", "formation_energy_with_spin_orbit_eV_per_atom": -2.719, "band_gap_with_spin_orbit_eV": 4.44, "least_direct_gap_with_spin_orbit_eV": 4.44, "dimensions_of_bonding": 3, "is_polar": false, "nearest_neighbours_Å": {"Bi–F": 2.27, "Fr–F": 2.96}, "neighbours": {"Fr1": "6 F (2 at 2.96, 2 at 3.00 and 2 at 3.04 Å) [FrF₆ octahedron, angles 84 to 96°]", "Fr2": "8 F at 3.05 to 3.76 Å [1 more F at 4.22 Å]", "Bi": "6 F (4 at 2.27 and 2 at 2.28 Å) [BiF₆ octahedron]", "F1": "1 Bi at 2.27 Å and 4 Fr at 2.96 to 3.63 Å", "F2": "1 Bi at 2.28 Å and 4 Fr (3 at 3.04 to 3.27 and 1 at 3.76 Å)", "F3": "1 Bi at 2.27 Å and 3 Fr (1 at 3.00, 1 at 3.05 and 1 at 3.14 Å)"}, "lowest_mixture_of_other_formulas": [{"formula": "Fr2BiF5", "space_group": "Pnma", "share_of_atoms": 0.8, "formation_energy_eV_per_atom": -2.763, "structure_is_by_analogy": true}, {"formula": "FrF", "space_group": "Fm-3m", "share_of_atoms": 0.2, "formation_energy_eV_per_atom": -2.761, "structure_is_by_analogy": true}], "energy_above_that_mixture_meV_per_atom": -14}, "structure": {"cell": {"a": 7.11, "b": 7.309, "c": 12.344, "beta": 125.46}, "sites": [["Fr", "2a", 0, 0, 0], ["Fr", "4e", 0.2354, 0.0404, 0.7491], ["Bi", "2d", 0.5, 0, 0.5], ["F", "4e", 0.2029, 0.1796, 0.4562], ["F", "4e", 0.2631, 0.7522, 0.4354], ["F", "4e", 0.3866, 0.0482, 0.2882]], "relaxed_in": "r²SCAN", "before_relaxation": {"source": "a guess, made by putting other elements into another crystal's structure, with its cell estimated from like compounds, by learned potentials and a fit to DFT's volumes", "space_group": "P2_1/c", "cell": {"a": 7.111, "b": 7.371, "c": 12.304, "beta": 124.99}, "sites": [["Fr", "2a", 0, 0, 0], ["Fr", "4e", 0.2324, 0.0424, 0.7471], ["Bi", "2d", 0.5, 0, 0.5], ["F", "4e", 0.1963, 0.179, 0.4571], ["F", "4e", 0.2585, 0.7482, 0.4322], ["F", "4e", 0.3861, 0.0523, 0.2841]]}}, "notes_on_the_results": {"notes": ["DFT reaches this structure both by itself and after a learned potential has taken the relaxation's first steps. No distortion of lower symmetry was looked for, except any that an order of spins or orbitals brings, so the crystal may be unstable against one.", "The relaxed crystal is itself among the listed phases, one built by analogy with a form of Cs₃BiF₆.", "No moments survive from a start with parallel spins.", "The band gap is indirect, from the zone-boundary point k = (0.5, 0, −1) to a point near k = (0.16, 0.22, −0.16). The least direct gap lies at a point near k = (0.08, 0.3, −0.07). Here k is in the reciprocal axes of the conventional cell."]}, "run_times": {"relaxation_and_ground_state": ["The learned potential PET-MAD, first guess at the structure, which DFT may not use (20 atoms): 11 s on 4 vCPUs (Intel Xeon).", "r²SCAN single point, 2 runs (20 atoms): 20 s (12 k-points) and 95 s (18 k-points, spin-polarised) on 4 vCPUs (Intel Xeon).", "r²SCAN single point, 2 runs (20 atoms): 13 s (24 k-points, spin-polarised) and 25 s (72 k-points) on 16 vCPUs.", "r²SCAN relaxation, 3 runs (20 atoms): from 27 s (24 k-points, 2 steps) to 4.7 min (18 k-points, 21 steps) on 16 vCPUs (Intel Xeon), summing to 5.7 min.", "r²SCAN single point with band energies, 3 runs (20 atoms, 24 k-points): from 24 s (bands at 30 k-points) to 42 s (bands at 40 k-points) on 16 vCPUs (Intel Xeon), summing to 1.8 min.", "r²SCAN+SOC single point with band energies, 2 runs (20 atoms, 12 k-points): 73 s (bands at 14 k-points) and 16 min (with a search for the band edges over many further k-points) on 16 vCPUs (AMD EPYC).", "Together these used 6.8 vCPU-hours."]}}